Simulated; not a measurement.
{"formula": "Sc2SnTe4", "space_group": "C2/m", "property": "Bader charges", "method": {"name": "r²SCAN+rVV10, with Bader's analysis of the density", "program": "our DFT code", "known_error": "In our tests on over 100 crystals, our DFT code's and VASP's mean charges of an element differed by 0.01 e in the median, and by about 0.3 e at most, in perchlorates, where our DFT code's match a calculation with all the electrons."}, "notes": ["A Bader charge is not an oxidation state: in a salt it's usually smaller, and in an alloy it also counts how the atoms share the space.", "Our own script averages the atoms' charges, and gives any maximum of the density on a bond between two like atoms of a non-metal or metalloid to those atoms.", "The values leave out spin–orbit coupling."], "caution": "The crystal's structure or ground state is in some doubt; see the notes after the results.", "structure": {"cell": {"a": 16.125, "b": 4.199, "c": 7.226, "beta": 114.55}, "sites": [["Sc", "4i", 0.259, 0, 0.278], ["Sn", "2a", 0, 0, 0], ["Te", "4i", 0.129, 0, 0.4681], ["Te", "4i", 0.3565, 0, 0.0145]], "relaxed_in": "r²SCAN+rVV10", "starting_structure": "a calculated one from the Alexandria database"}, "values": {"mean_charges_e": {"Sc": 1.69, "Sn": 0.78, "Te": -1.04}, "mean_basin_volumes_Å3": {"Sc": 11.9, "Sn": 25.6, "Te": 43.2}}, "ground_state": {"method": "r²SCAN+rVV10", "program": "our DFT code", "energy_above_hull_meV_per_atom": 44, "magnetic_order": "none"}, "notes_on_the_results": {"notes": ["The remaining notes are on the crystal's structure and ground state.", "In r²SCAN+rVV10, a gap as narrow as this crystal's is often half the real one, or less."]}, "run_times": {"this_property": ["Our DFT code, r²SCAN+rVV10 single point with Bader charges (7 atoms, 432 k-points): 12 s on 16 vCPUs (AMD EPYC)."]}}